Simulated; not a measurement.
{"formula": "Y5Sn3", "space_group": "P6_3/mcm", "property": "relaxed structure and ground state", "method": {"name": "PBE", "program": "VASP 6.6.1", "in_general": "The crystal is relaxed with density functional theory in VASP, a plane-wave PAW code, using PBE, a GGA functional, with spin. DFT starts from a learned potential's guess (PET-MAD or PET-OMat) where that lies near the starting structure, and from the starting structure too where the guess goes far. A few collinear magnetic orders are tried wherever a moment survives, and the relaxation keeps the starting symmetry unless such an order lowers it. All this is at 0 K, for perfectly ordered crystals, without zero-point energy, spin–orbit coupling, a Hubbard U or long-range dispersion forces. VASP gives the energies, forces and stresses, and our own optimiser moves the atoms and the cell, with the stress corrected for the finite cutoff."}, "structure": {"cell": {"a": 8.971, "c": 6.585}, "sites": [["Y", "4d", "1/3", "2/3", 0], ["Y", "6g", 0.239, 0, 0.25], ["Sn", "6g", 0.6051, 0, 0.25]], "relaxed_in": "PBE", "starting_structure": "a measured one from the Crystallography Open Database", "before_relaxation": {"space_group": "P6_3/mcm", "cell": {"a": 8.902, "c": 6.536}, "sites": [["Y", "4d", "1/3", "2/3", 0], ["Y", "6g", 0.25, 0, 0.25], ["Sn", "6g", 0.61, 0, 0.25]]}}, "values": {"volume_Å3_per_atom": 28.69, "density_g_per_cm3": 5.79, "formation_energy_eV_per_atom": -0.777, "band_gap_eV": 0.0, "magnetic_order": "none"}, "measured": ["Measured at an unlisted temperature: a = 8.902 Å and c = 6.536 Å (Acta Chemica Scandinavica 18, 2394, 1964; COD 1527516). The relaxed volume is 2.3% larger. In the measured cell, the relaxed fractional coordinates put every atom within 0.10 Å of its measured place."], "notes_on_the_results": {"notes": ["Relaxed Y₅Sn₃: space group P6_3/mcm, 16 atoms in the primitive cell, 28.69 Å³ per atom, 5.79 g/cm³", "Neighbours: Y1 has 6 Sn at 3.21 Å and 8 Y (2 at 3.29 and 6 at 3.86 Å). Y2 has 5 Sn (2 at 3.09, 1 at 3.28 and 2 at 3.58 Å) and 10 Y (2 at 3.71, 4 at 3.86 and 4 at 3.93 Å). Sn has 9 Y at 3.09 to 3.58 Å. The shortest Sn–Sn distance is 3.79 Å.", "Formation energy: −0.777 eV per atom, from hcp Y (space group P6_3/mmc) and grey Sn (space group Fd-3m).", "Magnetism: no moments. No lower state came from starting with parallel spins.", "Band gap (PBE): none, so it is a metal. The density of states at the Fermi level, averaged over about 0.1 eV, is 0.59 per eV per atom."]}, "run_times": {"this_calculation": ["VASP, PBE single point, 4 runs (16 atoms): from 60 s (80 k-points, light settings) to 2.9 min (80 k-points, spin-polarised, light settings) on 32 vCPUs, summing to 7.1 min.", "The learned potential PET-OMat, finite-difference Hessian to precondition DFT's relaxation (16 atoms): 9 s on 4 vCPUs (AMD EPYC).", "VASP, PBE relaxation (16 atoms, 80 k-points, 2 steps): 3.9 min on 32 vCPUs (Intel Xeon).", "VASP, PBE single point with band energies (16 atoms, 150 k-points, bands at 35 k-points): 4.7 min on 32 vCPUs (Intel Xeon).", "Together these used 8.4 vCPU-hours."]}}